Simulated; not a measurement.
{"property": "capture of carriers at a defect's level", "host": "β-Ga₂O₃", "formula": "Ga2O3", "space_group": "C2/m", "defect": "Li on a site of Ga next to S on a site of O", "symbol": "Li_Ga–S_O", "level": "(+2/+1)", "lies_on": "site 1 of Ga's 2 kinds (4 O at a mean 1.84 Å in the crystal) and site 1 of O's 3 kinds (3 Ga at a mean 1.91 Å in the crystal)", "method": "Every value is calculated by DFT, and not measured, in our plane-wave PAW DFT code. Each is under its method's name: the screened hybrid HSE06; DD-r²SCAN, which is r²SCAN with a share of 1/ε∞ = 0.265 of unscreened exact exchange; the middle-range hybrid HISS; or plain r²SCAN, whose gap is too narrow. The cell has 170 sites, on r²SCAN's lattice, with one mean-value k-point and smooth cutoffs centred on 510 eV (HSE06 and HISS) and 540 eV (DD-r²SCAN and r²SCAN). Each charge's start came from a search of many sites, shapes and spins in r²SCAN and HSE06, on an earlier build. HSE06 relaxed those starts. To find two states that a downhill path joins, one charge's structure is then given the other charge and relaxed. Each method relaxed both states at those spins, and followed each along the line through the minima, with closed shells kept unpolarised. Lower electronic states were searched for at both minima's structures, and not at the other points. The points take a looser SCF tolerance than the default, which moved a test's energy by under 0.2 meV. Where the carrier leaves its orbital on the defect, the difference of the two curves is extended as a straight line. Levels have Kumagai and Oba's correction (Phys. Rev. B 89, 195205), and count from that method's own band edges. The ions beyond the cell are added, as a second vibration that a point charge displaces, to the relaxation energies, Huang–Rhys factors, light, barriers and cross-sections. Cross-sections follow Alkauskas, Yan and Van de Walle (Phys. Rev. B 90, 075202), on each method's anharmonic curves. All take HSE06's electron–phonon coupling with the bands within 26 meV of the edge, uncorrected for the cell's charge, and a point charge's Sommerfeld factor at HSE06's harmonic mean mass. That analysis is by our own code. There is no spin–orbit coupling, dispersion term, vibrational entropy or narrowing of the gap by vibrations.", "lab_check": {"result": "This kind missed most of the marks that were set before it was compared with measurements. Only its levels passed. The figures are HSE06's, mostly for Si, Ge and GaN, and no gate oxide or silicon nitride was checked.", "levels": "Passed in HSE06 and DD-r²SCAN, and missed in the other two. 55 of 57 were found, and missed by 0.13 eV on average (10% of the gap), and by up to 0.67. DD-r²SCAN's missed by 0.13, HISS's by 0.18 and r²SCAN's by 0.28. Differences within a host missed by 0.14 eV, which is 90% of their mean size, though those over 0.2 eV had the right sign in 93% of pairs. The only three in oxides (Ga₂O₃ and ZnO) were all about 0.4 eV too shallow (34 to 71% of their depth). HSE06's gaps of GaN and AlN are 8% too narrow, and the other hybrids' 5 to 16% too wide. Oxides' gaps may be further off.", "relaxation_energies": "Missed. 20 were too large by 0.17 eV on average (53% of the measured mean), as an offset and not a factor, and the other hybrids' were larger still. In GaN about 0.07 eV of that comes from how the measured ones are defined. Changes within a host were good to 28%, and those over 0.1 eV had the right sign in 96% of pairs. Ten phonon energies were 37% too low, largely as they leave out the ions beyond the cell.", "light": "Missed. All 16 energies were too low, by 0.45 eV on average (17%; DD-r²SCAN's missed by 12% and HISS's by 11%) and by up to 1.3 in ZnO, though changes over 0.2 eV within a host all had the right sign. Ten widths in GaN were within 11% on average, but their order was unreliable.", "cross_sections": "Missed badly. 30 of 44 got a value. The 16 that release under three times their relaxation energy were off by a median factor of 10, and by up to 10⁵. The other 14 were off by a median factor of about 6,000, and by up to 10¹⁰ or more, nearly all too low, as were all 7 at attractive centres.", "barriers": "Missed. The cross-sections' own had a value for only 11, which missed by 0.02 eV on average, or as much as their size. Of the 16 classical barriers on the curves, 8 were under 0.1 eV, and the rest were 0.12 to 2.3 eV. So a high barrier or a small cross-section here doesn't show that the real capture is slow."}, "known_error": "A random sample, of 69 levels of 25 defects, was repeated in HSE06 in a cell about twice as large, at one k-point. In gaps over 2 eV the levels moved by 0.3% of the gap on average, the relaxation energies by 1.5% of their mean and the barriers by 5% of theirs. In narrower gaps those were 1.3%, 7% and 27%, the last mostly in a few cases. Cross-sections typically moved under twofold, but at worst by over 10⁵ (in Ge). By the later, fuller set of those repeats, about one in nine distances between the minima, and one in seven Huang–Rhys factors, moved by 10% or more. Searching 26 crossings in all coordinates changed their barriers by about 20% of their mean, and lowered 5 by over 0.1 eV. In a small cell, VASP's HSE06 repeated 172 sums of the two relaxation energies to 0.3% of their mean in the wider gaps, and to 0.5% in the narrower. In one more it ended in another electronic state, and was 55% higher. A barrier that rests on an extended curve is rough. Searching 61 defects again, with three times the random moves, found a lower state at 7 of their 183 stable charges (4%).", "definitions": "Q is the mass-weighted distance along the straight line from the higher charge's minimum (x = 0) to the lower's (x = 1). A charge's relaxation energy is its energy at the other's structure above its own minimum. Its phonon energy is from the cell's curvature along Q about that minimum, and its Huang–Rhys factor counts the phonons in its relaxation. A barrier on the curves is the least classical energy at which the two states meet, with the carrier at its band's edge. Tunnelling or a crossing off the line can make a real activation energy far lower, and a repulsive centre's field adds to it. Marcus's is (released − λ)²/4λ, for the mean relaxation energy λ, where the two are within twofold. A capture is inverted if it releases more than the final charge's relaxation energy. Light's energies are vertical ones, between the level and that band's edge. They're given where they lie in the gap and both charges keep the carrier on the defect, and don't show that it glows. A width is at half height, for a Gaussian. It takes one vibration along the line for all those in the cell, and so is narrower than they would give wherever soft and stiff ones both take part. A cross-section is for direct capture by many phonons alone, into one final structure, and is the coefficient over √(3kT/m), with the density-of-states mass. It leaves out capture through excited or hydrogen-like states, other vibrations, Auger capture and light, so a real one can be far larger. The carrier is taken to be in its band, though many oxides trap holes by themselves. A host's atom between the sites, with an empty site beside it, has sometimes just swung aside by about 1 Å, with its bonds whole. A small v is a vacancy.", "notes_with_values_in_HSE06_unless_they_name_another_method": ["In this host HSE06 traps a hole with no defect, about 0.24 eV from its band's edge. So a defect binds one only by as much as its level is deeper than that.", "Some of these results are doubtful; see the notes after them."], "band_gap_eV": {"HSE06": 4.21, "DD-r²SCAN": 5.54, "HISS": 5.39, "r²SCAN": 3.02}, "level_above_valence_band_eV": {"HSE06": 2.57, "DD-r²SCAN": 3.18, "HISS": 3.25, "r²SCAN": 1.46}, "distance_between_the_minima_u½Å": {"HSE06": 5.81, "DD-r²SCAN": 6.03, "HISS": 6.11, "r²SCAN": 5.66}, "longest_move_of_an_atom_Å": {"HSE06": 0.8, "DD-r²SCAN": 0.83, "HISS": 0.84, "r²SCAN": 0.78}, "part_of_each_relaxation_energy_from_ions_beyond_the_cell_eV": 0.3, "states": [{"charge": 2, "net_spin_μB": 0, "structure_in_HSE06": "One Li lies between the sites, with 3 O at 1.78 to 1.89 Å, 1 S at 2.52 Å and 1 Ga at 2.57 Å. One S lies 0.88 Å from a 3-fold site of O, with 2 O at 1.58 to 1.63 Å, 1 Ga at 2.41 Å and 1 Li at 2.52 Å. A 4-fold site of Ga is empty, 1.12 Å from the Li and 1.45 Å from the S. Those two atoms are 2.52 Å apart. Of the host's other atoms, these have drawn apart: Ga–O from 1.94 to 2.94 Å and O–Ga from 1.94 to 3.08 Å.", "relaxation_energy_eV": {"HSE06": 2.7, "DD-r²SCAN": 2.95, "HISS": 3.22, "r²SCAN": 1.98}, "phonon_energy_meV": {"HSE06": 67, "DD-r²SCAN": 70, "HISS": 72, "r²SCAN": 63}, "Huang_Rhys_factor": {"HSE06": 39.0, "DD-r²SCAN": 42.0, "HISS": 44.0, "r²SCAN": 31.0}}, {"charge": 1, "net_spin_μB": 1, "structure_in_HSE06": "One Li lies between the sites, with 4 O at 1.79 to 2.22 Å, 1 S at 2.47 Å and 1 Ga at 2.50 Å. One S lies 0.74 Å from a 3-fold site of O, with 1 O at 1.59 Å, 1 Ga at 2.38 Å and 1 Li at 2.47 Å. A 4-fold site of Ga is empty, 1.25 Å from the Li and 1.23 Å from the S. Those two atoms are 2.47 Å apart. Of the host's other atoms, these have drawn apart: O–Ga from 1.94 to 2.80 Å.", "relaxation_is_a_rough_one_from_an_extended_curve_in": "HSE06, DD-r²SCAN, HISS and r²SCAN", "relaxation_energy_eV": {"HSE06": 3.07, "DD-r²SCAN": 3.4, "HISS": 3.56, "r²SCAN": 2.85}, "phonon_energy_meV": {"HSE06": 36, "DD-r²SCAN": 37, "HISS": 37, "r²SCAN": 35}, "Huang_Rhys_factor": {"HSE06": 81.0, "DD-r²SCAN": 88.0, "HISS": 91.0, "r²SCAN": 76.0}}], "electron_capture": {"reaction": "Li_Ga–S_O(+2) + e⁻ → Li_Ga–S_O(+1)", "centre": "attractive", "energy_released_eV": {"HSE06": 1.63, "DD-r²SCAN": 2.36, "HISS": 2.14, "r²SCAN": 1.56}, "barrier_rests_on_an_extended_curve_in": "HSE06, DD-r²SCAN, HISS and r²SCAN", "Marcus's_barrier_eV": {"HSE06": 0.14, "DD-r²SCAN": 0.05, "HISS": 0.11, "r²SCAN": 0.08}, "absorbed_light_that_frees_the_carrier_eV": {"DD-r²SCAN": 5.31, "HISS": 5.36}, "doubts_on_the_cross_section": "The coupling along the line is very weak, as it is where symmetry forbids it, so other vibrations, or a band just past the edge, may carry the capture. An attractive centre often captures much faster through its hydrogen-like states.", "direct_multiphonon_cross_section_at_300_K_cm²": {"HSE06": 8.5e-22, "DD-r²SCAN": 4.2e-19, "HISS": 5.3e-21, "r²SCAN": 3.2e-21}, "its_range_among_the_hybrids_in_decades": 2.7, "in_HSE06": {"coupling_eV_per_u½Å": 0.0005, "coupling_taken_at": "Li_Ga–S_O(+1)", "Sommerfeld_factor_at_300_K": 15.0, "coefficient_at_300_K_cm³_per_s": 1.9e-14, "cross_section_cm²": {"150 K": 4.8e-24, "450 K": 1.5e-20}, "its_activation_energy_near_300_K_eV": 0.2}}, "hole_capture": {"reaction": "Li_Ga–S_O(+1) + h⁺ → Li_Ga–S_O(+2)", "centre": "repulsive", "energy_released_eV": {"HSE06": 2.57, "DD-r²SCAN": 3.18, "HISS": 3.25, "r²SCAN": 1.46}, "barrier_on_the_curves_eV": {"HSE06": 0.01, "DD-r²SCAN": 0.03, "HISS": 0.0}, "Marcus's_barrier_eV": {"HSE06": 0.01, "DD-r²SCAN": 0.0, "HISS": 0.0, "r²SCAN": 0.09}, "emitted_light_eV": {"DD-r²SCAN": 0.23}, "no_cross_section": "No usable electron–phonon coupling was obtained."}, "agreement_between_methods": {"the_level_lies": {"in the gap's upper half": "HSE06, DD-r²SCAN and HISS", "in the gap's lower half": "r²SCAN"}, "the_lower_barrier_on_the_curves_is": {"the hole's": "HSE06, DD-r²SCAN, HISS and r²SCAN"}, "the_electron's_capture_is": {"not inverted": "HSE06, DD-r²SCAN, HISS and r²SCAN"}, "the_hole's_capture_is": {"not inverted": "HSE06 and r²SCAN", "inverted": "DD-r²SCAN and HISS"}, "range_of_λ_among_the_hybrids_as_percent_of_its_mean": 16}, "atoms_in_HSE06": {"orbital_that_takes_the_carrier": "By Löwdin's projections at x = 0.43 and one k-point, which can make like atoms differ, it has 49% on S1 (mostly p), 24% on O2 (mostly p) and 8% on O1 (mostly p), and 2% on the half of the atoms that is furthest from the defect.", "bonds_and_near_distances_that_change_most_Å_from_+2_to_+1": ["O2–S1 1.629 → 2.784", "Ga4–O2 2.938 → 1.972", "Ga3–O2 2.284 → 1.974", "Ga4–O8 1.899 → 2.066", "Ga3–O7 1.968 → 2.104", "Ga2–O2 1.969 → 1.842"], "columns": "atom | place at x = 0, in Å from the defect's middle | move to x = 1, in Å | moments at x = 0 and 1, in μB | Bader charges likewise", "nearest_atoms": ["Li1 | 0.45 0.27 1.09 | 0.03 0.04 0.12 | 0.00 0.01 | 0.89 0.89", "S1 | -0.62 -0.38 -1.10 | 0.38 0.15 0.01 | 0.00 0.60 | 1.26 0.58", "O1 | 0.34 -1.17 -0.14 | 0.26 0.05 0.04 | 0.00 0.14 | -1.33 -1.28", "O2 | -2.12 -0.98 -0.89 | -0.58 -0.43 0.35 | 0.00 0.07 | -1.30 -1.32", "O3 | 1.24 1.64 0.28 | 0.01 0.02 0.03 | 0.00 0.03 | -1.38 -1.36", "O4 | -1.31 0.15 1.51 | 0.02 -0.03 -0.01 | 0.00 0.01 | -1.36 -1.36", "O5 | 0.60 1.57 3.03 | 0.00 -0.01 0.01 | 0.00 0.00 | -1.35 -1.35", "Ga1 | 0.07 -1.57 -3.08 | 0.00 0.02 0.04 | 0.00 0.01 | 1.96 1.95", "O6 | 0.60 -1.38 2.87 | 0.00 0.01 0.04 | 0.00 0.00 | -1.35 -1.35", "Ga2 | -3.17 -1.37 -2.50 | -0.04 -0.05 0.20 | 0.00 0.00 | 1.98 1.97", "Ga3 | -3.06 0.27 0.78 | 0.03 -0.15 -0.11 | 0.00 0.00 | 2.04 2.05", "O7 | -3.29 1.72 2.10 | 0.01 -0.03 -0.04 | 0.00 0.00 | -1.35 -1.35", "Ga4 | -3.16 -3.09 0.87 | 0.06 0.17 -0.21 | 0.00 0.00 | 2.02 2.05", "O8 | -3.24 -4.51 2.13 | 0.02 0.06 -0.08 | 0.00 0.00 | -1.35 -1.34"]}, "curves_in_HSE06": {"columns": "x | Q in u½Å | the cell's energy in eV above its own minimum, of Li_Ga–S_O(+2) | of Li_Ga–S_O(+1). Brackets mark a point that the curve leaves out, as one charge's electrons are changing their state there or before it, and a dash one that wasn't obtained.", "points": ["-0.29 | -1.69 | 2.671 | (4.414)", "-0.23 | -1.36 | 1.455 | (3.199)", "-0.17 | -0.97 | 0.626 | (2.372)", "-0.12 | -0.72 | 0.307 | (2.052)", "0.00 | 0.00 | 0.000 | (1.734)", "0.14 | 0.83 | 0.219 | (1.813)", "0.29 | 1.66 | 0.656 | 1.410", "0.43 | 2.49 | 1.127 | 0.918", "0.57 | 3.32 | 1.551 | 0.545", "0.71 | 4.15 | 1.892 | 0.271", "0.86 | 4.98 | 2.158 | 0.079", "1.00 | 5.81 | 2.401 | 0.000", "1.20 | 6.97 | 2.902 | 0.251", "1.30 | 7.53 | 3.349 | 0.644", "1.41 | 8.17 | (4.192) | 1.458", "1.51 | 8.75 | (5.408) | 2.667"]}, "host_crystal": {"primitive_cell_Å": ["0.0000 3.0398 0.0000", "-1.3888 0.0000 5.6410", "6.1283 -1.5199 0.0022"], "supercell_matrix": [[-2, -2, -1], [-4, 1, 0], [1, -1, -2]], "nearest_image_Å": 12.6, "means_over_directions_in_r²SCAN": {"optical_permittivity": 3.78, "static_permittivity": 11.0, "mean_longitudinal_optical_phonon_meV": 80}, "masses_of_one_band_and_valley_in_HSE06": {"electron": {"density_of_states": 0.27, "harmonic_mean": 0.27}, "hole": {"density_of_states": 3.7, "harmonic_mean": 3.6}}}, "notes_on_the_results": {"notes_with_values_in_HSE06_unless_they_name_another_method": ["This Li_Ga–S_O(+2) lies 0.32 eV above the lowest that was found at that charge, which lies on site 2 of Ga's 2 kinds (6 O at a mean 2.00 Å in the crystal) and site 2 of O's 3 kinds (4 Ga at a mean 2.01 Å in the crystal). The level between the two charges' lowest states, which needs a change of site, is at 2.89 eV from the valence band's edge.", "In Li_Ga–S_O(+2), Li has left its site.", "At the other charge's structure Li_Ga–S_O(+2) has a lower electronic state than the one whose values are given: by 0.32 eV in HSE06 (net spin 2 μB), 0.49 eV in DD-r²SCAN (net spin 2 μB), 0.45 eV in HISS (net spin 2 μB) and 0.23 eV in r²SCAN (net spin 2 μB).", "In Li_Ga–S_O(+1), Li has left its site.", "Li_Ga–S_O(+1) is never the lowest charge (a negative U), by at least 0.44 eV: +2 and 0 are equal at 2.46 eV from the valence band's edge, though their lowest states and its own aren't all on one kind of site.", "In HSE06, DD-r²SCAN, HISS and r²SCAN an atom moves by over 0.6 Å, so one straight vibration describes the change only roughly."]}, "run_times": ["HSE06 relaxation and search for lower electronic states in our DFT code, 4 runs (170 atoms): 26 to 36 s each on one H100.", "HSE06 in our DFT code: both charges' relaxations, the points of both curves, and the searches for lower electronic states (170 atoms): 298 s on one H100.", "HSE06 relaxation of the perfect supercell, and band edges in the primitive cell, in our DFT code (170 atoms): 19 s on one H200.", "HSE06 electron–phonon couplings with the band edges in our DFT code (170 atoms): 125 s on one H100.", "DD-r²SCAN in our DFT code: both charges' relaxations, the points of both curves, and the searches for lower electronic states (170 atoms): 437 s on one H100.", "DD-r²SCAN relaxation of the perfect supercell, and band edges in the primitive cell, in our DFT code (170 atoms): 17 s on one H200.", "HISS in our DFT code: both charges' relaxations, the points of both curves, and the searches for lower electronic states (170 atoms): 375 s on one H100.", "HISS relaxation of the perfect supercell, and band edges in the primitive cell, in our DFT code (170 atoms): 51 s on one H200.", "r²SCAN in our DFT code: both charges' relaxations, the points of both curves, and the searches for lower electronic states (170 atoms): 1,621 s on 32 vCPUs (AMD EPYC 9755).", "r²SCAN relaxation of the perfect supercell, and band edges in the primitive cell, in our DFT code (170 atoms): 20 s on 32 vCPUs (AMD EPYC)."]}